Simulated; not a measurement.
{"formula": "SrPdTeO6", "space_group": "P312", "property": "surface energy and band edges", "of": {"face": "(1 1 -2 2)", "termination": "O, with 2 O at 0.81 Å beneath it as cut"}, "method": {"name": "r²SCAN on a slab, with HSE06 for the band edges that are marked so", "program": "dft", "known_error": "In our tests on ten faces, ionisation energies were on average 0.4 eV off in HSE06 and 0.8 in r²SCAN, and up to 1.1 and 1.7 too low (MgO), and seven faces' affinities 0.3 and 0.4 eV off on average, and up to 0.9 and 1.2; the surface energy is untested."}, "notes": ["The band edges are the crystal's own, and leave out the face's states in the gap.", "The cut isn't flat, but goes round some atoms.", "The cut breaks 5.9 Sr–O (2.52 Å), 3.0 Pd–O (2.00 Å) and 3.0 Te–O (1.94 Å) bonds per nm², for the two new faces together.", "The slab is bare and stoichiometric. A learned potential (PET-OMat) chose its cut and starting positions, from which r²SCAN relaxed it, with its middle held. A reconstruction may have been missed.", "The values leave out spin–orbit coupling.", "The remaining notes are on the crystal's structure and ground state.", "In our tests on compounds of Rh, Ir, Pd, Pt or Au with oxygen or a halogen, the gap in r²SCAN was typically 30 to 50% narrower than HSE06's, which may itself be too wide."], "values": {"surface_energy_J_per_m2": 1.21, "ionisation_energy_eV": 6.85, "electron_affinity_eV": 4.75, "ionisation_energy_hse06_eV": 7.79, "electron_affinity_hse06_eV": 4.37, "gap_at_face_eV": 0.49, "filled_surface_states_above_valence_top_eV": 0.77, "empty_surface_states_below_conduction_bottom_eV": 0.85, "tensile_surface_stress_averaged_over_directions_N_per_m": 0.8, "outer_atoms_move_out_from_slab_middle_A": {"O": -0.1}}, "structure": {"cell": {"a": 5.193, "c": 5.425}, "sites": [["Sr", "1a", 0, 0, 0], ["Pd", "1d", "1/3", "2/3", 0.5], ["Te", "1f", "2/3", "1/3", 0.5], ["O", "6l", 0.3756, 0.0094, 0.7004]], "relaxed_in": "r²SCAN", "starting_structure": "a calculated one, made by putting other elements into a structure from the Materials Project or the Crystallography Open Database and relaxing it with the learned potential PET-OMat", "slab": {"atoms": 81, "thickness_A": 16.9, "surface_cell": {"a": 7.51, "b": 8.99, "gamma": 90.0}}}, "ground_state": {"method": "r²SCAN", "program": "dft", "energy_above_hull_meV_per_atom": 0, "magnetic_order": "none"}, "run_times": {"this_property": ["The learned potential PET-OMat, first guess at the structure, which DFT may not use (9 atoms): 6 s on 4 vCPUs (AMD EPYC).", "The learned potential PET-OMat, screening and relaxations of candidate slabs, 5 runs (at most 128 atoms): from 97 s (1 face) to 8.5 min (13 faces) on 16 vCPUs (AMD EPYC), summing to 18 min.", "r²SCAN single point, 19 runs: from 14 s (54 atoms, 6 k-points, cell with vacuum) to 6.1 min (90 atoms, 48 k-points, cell with vacuum) on 16 vCPUs, summing to 23 min.", "r²SCAN single point, 6 runs: from 10 s (9 atoms, 84 k-points) to 66 s (36 atoms, 6 k-points, cell with vacuum) on 4 vCPUs, summing to 3.1 min.", "r²SCAN single point, 5 runs: from 15 s (9 atoms, 288 k-points) to 2.8 min (9 atoms, 1,672 k-points) on 4 vCPUs, summing to 6.7 min.", "r²SCAN relaxation in a fixed cell, 2 runs (54 atoms, cell with vacuum): 25 s (8 k-points, 6 steps) and 62 s (6 k-points, 9 steps) on 16 vCPUs (AMD EPYC).", "r²SCAN relaxation in a fixed cell, 8 runs (cell with vacuum): from 24 s (36 atoms, 6 k-points, 8 steps) to 85 s (81 atoms, 9 k-points, 9 steps) on 16 vCPUs, summing to 6.9 min.", "r²SCAN single point with band energies, 5 runs (cell with vacuum): from 58 s (54 atoms, 24 k-points, bands at 22 k-points) to 1.8 min (81 atoms, 16 k-points, bands at 16 k-points) on 16 vCPUs (AMD EPYC), summing to 7.4 min.", "r²SCAN single point with band energies, 2 runs (9 atoms, bands at 1 k-point): 5 s (81 k-points) and 5 s (4×4×4 k-mesh) on 4 vCPUs (AMD EPYC).", "HSE06 single point with band energies (9 atoms, 81 k-points, bands at 3 k-points): 24 s on 16 vCPUs (Intel Xeon).", "HSE06 single point, 5 runs (6 k-points, cell with vacuum): from 64 s (36 atoms) to 2.4 min (54 atoms) on 16 vCPUs, summing to 8.3 min.", "Together these used 18 vCPU-hours.", "These runs were for 8 cuts of its faces together."]}}